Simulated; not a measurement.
{"material": "amorphous Si₀.₈Zr₀.₂O₂ on monolayer WSe₂", "family": "amorphous insulators on monolayer channels", "design": {"channel": "WSe2", "host": "Si", "guest": "Zr", "share": 0.2, "nitrogen": 0}, "what": "one periodic stack of amorphous Si₀.₈Zr₀.₂O₂ and monolayer WSe₂, with two interfaces", "formula": "W12Zr9H8O94Se24Si36", "method": "A stack is periodic, with one perfect trigonal prismatic sheet of 12 formula units between the two faces of a film of the insulator. The film was melted and quenched alone by the learned potential PET-MAD, with every mass set to 25 u, and four hydrogens on each face, which extra anions balance (two H₂O in an oxide). Restraints kept it within 21 Å, the anions apart, and each hydrogen on an anion near its face. That potential, with D3's dispersion, laid the sheet on the film and set the stack's height. Then r²SCAN+rVV10 relaxed its atoms for up to about eight steps at Γ, and r²SCAN at one other k-point lined up the sheet and the film's middle by the potentials at their atoms. The insulator's edges are medians over 6 cells of the glass alone, which PET-MAD quenched and r²SCAN relaxed. They are from PBE0 with 1/ε∞ of exact exchange, in one snapshot of PET-MAD's zero-point and 300 K vibrations. The sheet is cut from the 2H crystal, as r²SCAN+rVV10 relaxes that. Its edges are the free sheet's in HSE06, each moved as spin–orbit coupling moves r²SCAN's. The code is our DFT code, but for the crystal, the spin–orbit shifts and the glass's ε∞, which are VASP's.", "check_against_measurements": {"summary": "This method failed its check, against 20 barriers for holes by photoemission on MoS₂ and WS₂ of one or more layers. A change of insulator was 1.31 eV off (root mean square), where 0.5 was allowed and predicting no change gives 1.28. The values were 1.0 eV off, and the worst, one each of TiO₂ and ZnO, 2.5 eV. Three changes of channel on silica were 0.95 eV off, against 0.57. Six conduction edges by internal photoemission were from 0.4 eV too low to 1.4 eV too high. These figures are from before hydrogen was tethered to the anions in the melt. The channel's gap, which the barrier for electrons subtracts, is unchecked, as are the density, the permittivity and the bonds.", "properties": {}}, "caveats": ["The barriers rest on the dipoles of the film's faces, which the potential and the assumed amount of hydrogen set, and the standard errors leave that out. The potential feels no long-range field, and nothing keeps a film unpolarised. So a stack's barriers are for the film's middle, between faces whose own can differ by 2 eV. An insulator that is grown on a sheet may meet it quite differently, and its screening of the sheet's gap isn't included.", "A stack has a gap if r²SCAN gives it over 0.3 eV at its one k-point. The others are averaged in, and the mean is unsound if they are the majority.", "By our own rule, a cell is partly crystallised if its cations' strongest Bragg peak is over half a perfect crystal's. Glassy ones have 0.15 to 0.4 of it, and some lie between.", "The hybrid's gaps of these glasses can miss those of real films by about 2 eV either way. Silica's is 9.9 eV against a measured 8.9 (Afanas'ev and Stesmans, 2000).", "The quick quench leaves defects in some films, such as molecules of water, or silicon with under four anions."], "against_photoemission": "This very pair wasn't compared. In the check's SiO₂ on multilayer WSe₂, the insulator's conduction edge over the channel's valence edge is 0.41 eV below one group's measured value. This design may miss by another amount.", "this_stack": {"electron_barrier_ev": 2.301, "hole_barrier_ev": 4.917, "r2scan_gap_at_one_k_point_ev": 2.309}, "mean_of_all_stacks": {"electron_barrier_ev": 2.166, "hole_barrier_ev": 5.052, "percent_with_a_gap": 100.0}, "partly_crystallised": false, "strongest_bragg_peak_of_the_cations": 0.284, "closest_pair_across_without_hydrogen": {"atoms": "Se–O", "angstrom": 3.04}, "hydrogens_on_no_anion": 0, "oxygens_with_two_or_more_hydrogens": 0, "silicons_with_under_four_anions": 0, "quench_ps": 13.8, "structure_from_learned_potential": {"lattice_angstrom": [[11.424, 0.0, 0.0], [-5.712, 9.894, 0.0], [0.0, 0.0, 28.58]], "sites_fractional": [["W", 0.1766, 0.6493, 0.0562], ["Se", 0.8443, 0.3168, 0.9969], ["Se", 0.8429, 0.316, 0.1134], ["W", 0.343, 0.9821, 0.0551], ["Se", 0.011, 0.6499, 0.9975], ["Se", 0.0094, 0.6491, 0.1141], ["W", 0.1771, 0.1495, 0.0556], ["Se", 0.8435, 0.8162, 0.9977], ["Se", 0.844, 0.8158, 0.1135], ["W", 0.3435, 0.4829, 0.056], ["Se", 0.0103, 0.1496, 0.9978], ["Se", 0.0102, 0.1498, 0.1139], ["W", 0.51, 0.8158, 0.0564], ["Se", 0.1774, 0.4835, 0.9977], ["Se", 0.1765, 0.4825, 0.1143], ["W", 0.5106, 0.3165, 0.055], ["Se", 0.1766, 0.9826, 0.9972], ["Se", 0.1777, 0.9832, 0.1137], ["W", 0.6764, 0.6488, 0.0558], ["Se", 0.3434, 0.3166, 0.9974], ["Se", 0.3444, 0.3157, 0.1138], ["W", 0.8432, 0.9829, 0.0559], ["Se", 0.51, 0.6497, 0.9979], ["Se", 0.5104, 0.6493, 0.1144], ["W", 0.6776, 0.1494, 0.0547], ["Se", 0.3437, 0.8148, 0.9981], ["Se", 0.3431, 0.8169, 0.1142], ["W", 0.8434, 0.483, 0.0553], ["Se", 0.5099, 0.149, 0.9966], ["Se", 0.5111, 0.149, 0.1117], ["W", 0.0108, 0.8161, 0.0557], ["Se", 0.6772, 0.4836, 0.9971], ["Se", 0.6763, 0.4816, 0.1136], ["W", 0.0103, 0.3166, 0.0556], ["Se", 0.676, 0.9808, 0.998], ["Se", 0.6773, 0.9841, 0.114], ["O", 0.8653, 0.8946, 0.6729], ["O", 0.4273, 0.033, 0.8037], ["O", 0.9463, 0.9959, 0.5099], ["O", 0.3347, 0.7875, 0.4093], ["Si", 0.4496, 0.5967, 0.5833], ["Si", 0.718, 0.0211, 0.3475], ["Si", 0.9255, 0.6857, 0.4214], ["O", 0.4021, 0.0424, 0.3866], ["Zr", 0.4644, 0.9211, 0.8465], ["O", 0.3897, 0.5107, 0.7938], ["O", 0.7675, 0.8885, 0.2172], ["Si", 0.4466, 0.2203, 0.6834], ["Si", 0.7357, 0.301, 0.6501], ["O", 0.1592, 0.5297, 0.4061], ["O", 0.4396, 0.8967, 0.4847], ["O", 0.8063, 0.3806, 0.6026], ["Si", 0.9459, 0.8504, 0.7091], ["O", 0.5569, 0.6793, 0.4593], ["O", 0.5722, 0.2937, 0.8229], ["Si", 0.1425, 0.1195, 0.2818], ["O", 0.6597, 0.1827, 0.7617], ["Si", 0.7227, 0.4491, 0.4778], ["O", 0.6758, 0.5212, 0.6361], ["O", 0.738, 0.1596, 0.6491], ["O", 0.2274, 0.2278, 0.7755], ["O", 0.5467, 0.5754, 0.5436], ["O", 0.8417, 0.7364, 0.7444], ["Si", 0.7977, 0.6584, 0.3224], ["O", 0.44, 0.0915, 0.2957], ["O", 0.6419, 0.5419, 0.3323], ["Si", 0.5112, 0.1288, 0.3477], ["O", 0.3149, 0.8464, 0.891], ["O", 0.419, 0.7509, 0.8139], ["O", 0.1628, 0.9783, 0.472], ["O", 0.6418, 0.109, 0.3453], ["O", 0.129, 0.3649, 0.8149], ["O", 0.2106, 0.8641, 0.6144], ["O", 0.679, 0.962, 0.8246], ["O", 0.6284, 0.732, 0.7841], ["Si", 0.2489, 0.382, 0.7786], ["Si", 0.0765, 0.1119, 0.7577], ["Si", 0.6914, 0.6427, 0.7634], ["O", 0.598, 0.5516, 0.7202], ["O", 0.0273, 0.7967, 0.6794], ["O", 0.8664, 0.1162, 0.3712], ["O", 0.9907, 0.0157, 0.4202], ["O", 0.8745, 0.2146, 0.8538], ["Zr", 0.6104, 0.0864, 0.5001], ["O", 0.2447, 0.5761, 0.6492], ["Si", 0.6255, 0.0286, 0.6215], ["Zr", 0.8911, 0.3772, 0.539], ["O", 0.0357, 0.1638, 0.7109], ["O", 0.4708, 0.9612, 0.6413], ["O", 0.6839, 0.0037, 0.4576], ["O", 0.8802, 0.7134, 0.3711], ["O", 0.5744, 0.2457, 0.6522], ["Zr", 0.4134, 0.744, 0.6623], ["O", 0.8208, 0.4338, 0.7898], ["O", 0.3851, 0.3766, 0.356], ["O", 0.8941, 0.0427, 0.5958], ["Si", 0.5247, 0.1791, 0.7822], ["O", 0.6132, 0.0511, 0.5677], ["O", 0.055, 0.9674, 0.7437], ["Zr", 0.3273, 0.9678, 0.4495], ["O", 0.448, 0.6963, 0.7245], ["Si", 0.112, 0.3119, 0.6882], ["O", 0.7291, 0.3097, 0.4883], ["O", 0.8761, 0.604, 0.2902], ["Si", 0.4123, 0.1798, 0.258], ["O", 0.4804, 0.1811, 0.2082], ["O", 0.7558, 0.9949, 0.2948], ["O", 0.8219, 0.5283, 0.4343], ["Si", 0.7957, 0.9075, 0.6252], ["O", 0.3413, 0.4504, 0.4756], ["O", 0.4256, 0.346, 0.67], ["O", 0.2504, 0.1137, 0.246], ["O", 0.2941, 0.8143, 0.6925], ["O", 0.7677, 0.4691, 0.8791], ["Si", 0.9428, 0.1084, 0.5436], ["O", 0.5839, 0.4551, 0.4731], ["Si", 0.0097, 0.947, 0.4676], ["Si", 0.0577, 0.7528, 0.6294], ["O", 0.1424, 0.7977, 0.2333], ["Si", 0.7126, 0.4375, 0.8258], ["O", 0.5652, 0.2901, 0.3562], ["Si", 0.502, 0.5361, 0.4854], ["O", 0.0302, 0.6011, 0.6365], ["O", 0.1353, 0.2702, 0.3879], ["Si", 0.5492, 0.501, 0.6675], ["O", 0.3098, 0.4612, 0.5705], ["O", 0.0653, 0.4931, 0.2465], ["O", 0.8013, 0.5257, 0.526], ["O", 0.7934, 0.783, 0.2975], ["O", 0.4427, 0.7305, 0.5879], ["O", 0.0826, 0.7181, 0.4193], ["O", 0.1927, 0.1111, 0.3356], ["O", 0.2248, 0.4122, 0.7251], ["O", 0.9148, 0.7828, 0.4607], ["O", 0.9914, 0.0138, 0.2671], ["O", 0.7409, 0.7808, 0.5908], ["O", 0.4644, 0.2228, 0.7391], ["O", 0.1589, 0.6817, 0.336], ["O", 0.6897, 0.5574, 0.8081], ["O", 0.3232, 0.0716, 0.6704], ["O", 0.9178, 0.2849, 0.7629], ["O", 0.0582, 0.4732, 0.5019], ["O", 0.4663, 0.1278, 0.4796], ["Si", 0.2286, 0.2687, 0.3458], ["O", 0.6209, 0.0584, 0.8891], ["Zr", 0.153, 0.4158, 0.458], ["O", 0.8214, 0.994, 0.9016], ["O", 0.0626, 0.4154, 0.5902], ["Si", 0.3189, 0.9323, 0.6569], ["O", 0.9727, 0.1039, 0.7986], ["Si", 0.7552, 0.0632, 0.8696], ["Si", 0.1854, 0.6774, 0.3913], ["Zr", 0.7619, 0.6232, 0.5787], ["Si", 0.521, 0.389, 0.3312], ["O", 0.6211, 0.8794, 0.3726], ["O", 0.1676, 0.2934, 0.6381], ["Si", 0.164, 0.3488, 0.5868], ["Si", 0.4641, 0.672, 0.7787], ["Si", 0.8259, 0.9188, 0.2702], ["Si", 0.8015, 0.3208, 0.7516], ["Si", 0.9833, 0.1491, 0.4084], ["Si", 0.087, 0.501, 0.6402], ["O", 0.492, 0.586, 0.6388], ["O", 0.9544, 0.7412, 0.5898], ["O", 0.1721, 0.2759, 0.2924], ["Si", 0.9725, 0.245, 0.8088], ["O", 0.0175, 0.3781, 0.6774], ["O", 0.8565, 0.186, 0.5332], ["O", 0.1, 0.2328, 0.5476], ["O", 0.7981, 0.376, 0.6998], ["Zr", 0.0636, 0.6455, 0.2763], ["O", 0.6583, 0.9117, 0.6408], ["O", 0.9879, 0.2331, 0.4537], ["O", 0.4734, 0.3329, 0.2778], ["Zr", 0.5315, 0.8304, 0.4356], ["H", 0.5657, 0.184, 0.2096], ["H", 0.181, 0.8941, 0.2314], ["H", 0.0882, 0.426, 0.2556], ["H", 0.8055, 0.852, 0.1955], ["H", 0.6999, 0.8979, 0.8096], ["H", 0.766, 0.3943, 0.8953], ["H", 0.9016, 0.0525, 0.9193], ["H", 0.2409, 0.7563, 0.8953]]}, "structure_after_r2scan": {"lattice_angstrom": [[11.424, 0.0, 0.0], [-5.712, 9.894, 0.0], [0.0, 0.0, 28.58]], "sites_fractional": [["W", 0.1501, 0.5743, 0.0556], ["Se", 0.8176, 0.2417, 0.9965], ["Se", 0.8161, 0.2409, 0.1135], ["W", 0.3167, 0.9073, 0.0549], ["Se", 0.9842, 0.5753, 0.9969], ["Se", 0.9833, 0.5745, 0.1139], ["W", 0.1516, 0.0751, 0.0554], ["Se", 0.8171, 0.7415, 0.9968], ["Se", 0.8169, 0.7416, 0.1137], ["W", 0.3169, 0.4077, 0.0554], ["Se", 0.9848, 0.0754, 0.9976], ["Se", 0.984, 0.0749, 0.1136], ["W", 0.4834, 0.741, 0.0553], ["Se", 0.1506, 0.4082, 0.997], ["Se", 0.1504, 0.4079, 0.1141], ["W", 0.4836, 0.2408, 0.0551], ["Se", 0.1501, 0.9078, 0.9968], ["Se", 0.1512, 0.9084, 0.1138], ["W", 0.6504, 0.5748, 0.0552], ["Se", 0.3174, 0.2416, 0.9968], ["Se", 0.3178, 0.2413, 0.1139], ["W", 0.8162, 0.9078, 0.0552], ["Se", 0.4835, 0.5743, 0.9969], ["Se", 0.4838, 0.5746, 0.1138], ["W", 0.6502, 0.0742, 0.0545], ["Se", 0.3164, 0.7399, 0.997], ["Se", 0.317, 0.7413, 0.1139], ["W", 0.8173, 0.4082, 0.0551], ["Se", 0.4831, 0.0742, 0.9963], ["Se", 0.4838, 0.0731, 0.1128], ["W", 0.9838, 0.7416, 0.0554], ["Se", 0.6502, 0.4079, 0.9968], ["Se", 0.6505, 0.4078, 0.1134], ["W", 0.9839, 0.2422, 0.0554], ["Se", 0.6491, 0.9067, 0.9966], ["Se", 0.6496, 0.9084, 0.1134], ["O", 0.8686, 0.9128, 0.6729], ["O", 0.432, 0.0522, 0.8036], ["O", 0.958, 0.0153, 0.5101], ["O", 0.3406, 0.8013, 0.4096], ["Si", 0.4562, 0.6175, 0.5832], ["Si", 0.7277, 0.0387, 0.3459], ["Si", 0.9336, 0.702, 0.4221], ["O", 0.4135, 0.0534, 0.3839], ["Zr", 0.4665, 0.941, 0.8484], ["O", 0.3969, 0.5318, 0.7929], ["O", 0.7822, 0.9019, 0.2169], ["Si", 0.4546, 0.2414, 0.6845], ["Si", 0.744, 0.3211, 0.6519], ["O", 0.1658, 0.5432, 0.4083], ["O", 0.4468, 0.9152, 0.4842], ["O", 0.8152, 0.3992, 0.6042], ["Si", 0.9517, 0.8703, 0.7089], ["O", 0.5643, 0.6968, 0.4595], ["O", 0.5783, 0.3129, 0.8244], ["Si", 0.1545, 0.1346, 0.2817], ["O", 0.6666, 0.2038, 0.7626], ["Si", 0.73, 0.4658, 0.4785], ["O", 0.6826, 0.5413, 0.6353], ["O", 0.7449, 0.1788, 0.651], ["O", 0.2347, 0.2494, 0.7741], ["O", 0.5531, 0.5947, 0.5437], ["O", 0.849, 0.757, 0.7446], ["Si", 0.8044, 0.6716, 0.3239], ["O", 0.4522, 0.1129, 0.2928], ["O", 0.6486, 0.5582, 0.3354], ["Si", 0.5209, 0.1448, 0.3449], ["O", 0.3211, 0.877, 0.8925], ["O", 0.4249, 0.7707, 0.8151], ["O", 0.1723, 0.9991, 0.4699], ["O", 0.6525, 0.1269, 0.3417], ["O", 0.1363, 0.3843, 0.8152], ["O", 0.2178, 0.8878, 0.6138], ["O", 0.6833, 0.988, 0.8223], ["O", 0.6348, 0.7536, 0.7836], ["Si", 0.2552, 0.4032, 0.7784], ["Si", 0.0833, 0.133, 0.7571], ["Si", 0.6976, 0.6641, 0.7631], ["O", 0.6057, 0.576, 0.7191], ["O", 0.0323, 0.8164, 0.6785], ["O", 0.8725, 0.1357, 0.3718], ["O", 0.9929, 0.0284, 0.4196], ["O", 0.8809, 0.2336, 0.854], ["Zr", 0.6151, 0.1028, 0.4999], ["O", 0.2507, 0.5966, 0.6488], ["Si", 0.6317, 0.0507, 0.6223], ["Zr", 0.8962, 0.3938, 0.5401], ["O", 0.0409, 0.1847, 0.7104], ["O", 0.4775, 0.9816, 0.6426], ["O", 0.6902, 0.021, 0.4577], ["O", 0.8888, 0.7314, 0.3722], ["O", 0.5825, 0.2662, 0.6533], ["Zr", 0.4188, 0.7646, 0.6626], ["O", 0.827, 0.4538, 0.7918], ["O", 0.3924, 0.3914, 0.3567], ["O", 0.9036, 0.0615, 0.5955], ["Si", 0.5313, 0.1993, 0.7835], ["O", 0.6185, 0.0786, 0.569], ["O", 0.0624, 0.989, 0.7424], ["Zr", 0.3357, 0.9854, 0.4472], ["O", 0.4534, 0.7195, 0.7249], ["Si", 0.1167, 0.3332, 0.6881], ["O", 0.7349, 0.326, 0.4891], ["O", 0.8788, 0.6097, 0.2932], ["Si", 0.4251, 0.2031, 0.2555], ["O", 0.4916, 0.2092, 0.2052], ["O", 0.7701, 0.0095, 0.2947], ["O", 0.8297, 0.5446, 0.4352], ["Si", 0.8018, 0.9274, 0.6248], ["O", 0.3487, 0.4655, 0.4764], ["O", 0.4332, 0.3665, 0.6702], ["O", 0.2626, 0.1353, 0.2448], ["O", 0.2963, 0.8321, 0.6916], ["O", 0.7714, 0.4964, 0.88], ["Si", 0.9512, 0.1272, 0.5431], ["O", 0.592, 0.4734, 0.4741], ["Si", 0.0177, 0.9643, 0.4671], ["Si", 0.0643, 0.7755, 0.6282], ["O", 0.1417, 0.7992, 0.2353], ["Si", 0.7173, 0.4581, 0.827], ["O", 0.5721, 0.3043, 0.356], ["Si", 0.5092, 0.5537, 0.4857], ["O", 0.0382, 0.6238, 0.6343], ["O", 0.1419, 0.2826, 0.3879], ["Si", 0.5562, 0.5216, 0.6671], ["O", 0.3159, 0.4826, 0.5703], ["O", 0.0595, 0.4898, 0.2502], ["O", 0.8089, 0.5419, 0.5268], ["O", 0.802, 0.7944, 0.2973], ["O", 0.4496, 0.7517, 0.5878], ["O", 0.0897, 0.7321, 0.4201], ["O", 0.2059, 0.1268, 0.3356], ["O", 0.2286, 0.4339, 0.7252], ["O", 0.924, 0.7992, 0.4619], ["O", 0.0035, 0.0253, 0.2688], ["O", 0.7449, 0.7998, 0.5906], ["O", 0.4729, 0.2459, 0.7402], ["O", 0.1623, 0.6898, 0.3371], ["O", 0.692, 0.5744, 0.8067], ["O", 0.3308, 0.0928, 0.6712], ["O", 0.926, 0.3068, 0.7634], ["O", 0.0625, 0.4877, 0.5028], ["O", 0.4755, 0.1469, 0.4761], ["Si", 0.2365, 0.2825, 0.346], ["O", 0.6255, 0.0785, 0.8889], ["Zr", 0.159, 0.4296, 0.46], ["O", 0.8188, 0.0045, 0.8989], ["O", 0.0689, 0.4353, 0.5901], ["Si", 0.3248, 0.9534, 0.6571], ["O", 0.9801, 0.1244, 0.798], ["Si", 0.7589, 0.0825, 0.8689], ["Si", 0.1911, 0.6899, 0.3922], ["Zr", 0.7677, 0.6437, 0.5781], ["Si", 0.5286, 0.4048, 0.3317], ["O", 0.6291, 0.8987, 0.3722], ["O", 0.1742, 0.3146, 0.6382], ["Si", 0.1706, 0.3696, 0.5869], ["Si", 0.4704, 0.6941, 0.7793], ["Si", 0.8383, 0.9315, 0.27], ["Si", 0.8086, 0.3421, 0.7534], ["Si", 0.9896, 0.1643, 0.4082], ["Si", 0.0932, 0.5226, 0.6398], ["O", 0.4974, 0.6053, 0.6385], ["O", 0.9606, 0.7638, 0.5887], ["O", 0.1795, 0.2892, 0.293], ["Si", 0.9793, 0.2648, 0.8093], ["O", 0.0226, 0.3994, 0.6767], ["O", 0.8625, 0.2023, 0.5331], ["O", 0.1079, 0.2539, 0.5474], ["O", 0.8055, 0.3981, 0.7014], ["Zr", 0.0641, 0.6471, 0.2774], ["O", 0.6649, 0.9328, 0.6399], ["O", 0.996, 0.2466, 0.4545], ["O", 0.4847, 0.3539, 0.2778], ["Zr", 0.5392, 0.8476, 0.4347], ["H", 0.5831, 0.2266, 0.2045], ["H", 0.1861, 0.8908, 0.2244], ["H", 0.087, 0.424, 0.2558], ["H", 0.8039, 0.8469, 0.1972], ["H", 0.7025, 0.9212, 0.8087], ["H", 0.752, 0.4238, 0.9013], ["H", 0.9008, 0.0518, 0.9168], ["H", 0.2378, 0.8145, 0.9073]]}, "definitions": "The barrier for holes is the channel's valence edge less the insulator's, and that for electrons is the insulator's conduction edge less the channel's. By our own rule, the glass's valence edge passes over one filled level for every 20 anions, which in oxides usually puts it 0.2 to 0.7 eV under the highest, and with nitrogen can put it further. Its conduction edge passes over up to as many empty levels that are spread over fewer than ten atoms.", "run_times": ["r²SCAN and HSE06 on the channel in our DFT code, 2 runs (3 to 12 atoms): 24 to 45 s each on 16 vCPUs (AMD EPYC, Intel Xeon).", "melt, quench and vibrations of the glass with PET-MAD, 6 runs (105 atoms): 2,096 to 2,919 s each on 4 vCPUs (AMD EPYC).", "r²SCAN relaxation of the glass in our DFT code, 6 runs (105 atoms): 147 to 298 s each on 16 vCPUs (AMD EPYC, Intel Xeon).", "levels of the glass in our DFT code, once with HSE06 and twice with dielectric-dependent PBE0, 6 runs (105 atoms): 172 to 448 s each on 16 vCPUs (AMD EPYC, Intel Xeon).", "melt and quench of the film with PET-MAD, 16 runs (147 atoms): 1,331 to 2,833 s each on 4 vCPUs (AMD EPYC, Intel Xeon).", "relaxation of the sheet on the film with PET-MAD and D3, 16 runs (183 atoms): 484 to 774 s each on 4 vCPUs (AMD EPYC).", "r²SCAN+rVV10 relaxation of the stack in our DFT code, 16 runs (183 atoms): 76 to 252 s each on 16 vCPUs (AMD EPYC, Intel Xeon)."]}